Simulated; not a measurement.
{"formula": "K2Cr3As3", "space_group": "Amm2", "property": "Bader charges", "method": {"name": "r²SCAN, with Bader's analysis of the density", "program": "our DFT code", "known_error": "In our tests on over 100 crystals, our DFT code's and VASP's mean charges of an element differed by 0.01 e in the median, and by about 0.3 e at most, in perchlorates, where our DFT code's match a calculation with all the electrons."}, "notes": ["Sites are numbered by element in the order of the structure's list, and are given only where an element's atoms differ by 0.05 e or more.", "A Bader charge is not an oxidation state: in a salt it's usually smaller, and in an alloy it also counts how the atoms share the space.", "Our own script averages the atoms' charges, and gives any maximum of the density on a bond between two like atoms of a non-metal or metalloid to those atoms.", "Electrons between the atoms, as in an electride, count as an atom's unless the density has a maximum there.", "The remaining notes are on the crystal's structure and ground state.", "r²SCAN can give a metal moments that are too large, or that the real one lacks, and can choose the wrong order.", "r²SCAN's large moments on Cr made several metals' volumes over 5% too large in our tests."], "caution": "The crystal's structure or ground state is in some doubt; see the notes after the results.", "structure": {"cell": {"a": 4.369, "b": 10.157, "c": 17.305}, "sites": [["K", "2a", 0, 0, 0], ["K", "2b", 0.5, 0, 0.2108], ["K", "4d", 0, 0.1923, 0.806], ["Cr", "2a", 0, 0, 0.6234], ["Cr", "2b", 0.5, 0, 0.4551], ["Cr", "4d", 0, 0.1469, 0.4903], ["Cr", "4e", 0.5, 0.1508, 0.5922], ["As", "2a", 0, 0, 0.3722], ["As", "2b", 0.5, 0, 0.708], ["As", "4d", 0, 0.2433, 0.122], ["As", "4e", 0.5, 0.2456, 0.958]], "relaxed_in": "r²SCAN", "starting_structure": "a calculated one from the Materials Cloud three-dimensional crystals database, as copied in the data set Massive Atomic Diversity"}, "values": {"mean_charges_e": {"K": 0.78, "Cr": 0.68, "As": -1.2}, "charges_of_unlike_sites_e": {"Cr1": 0.62, "Cr2": 0.67, "Cr3": 0.68, "Cr4": 0.72}, "mean_basin_volumes_Å3": {"K": 23.5, "Cr": 12.7, "As": 35.5}}, "ground_state": {"method": "r²SCAN", "program": "our DFT code", "energy_above_hull_meV_per_atom": 0, "magnetic_order": "ferrimagnetic"}, "notes_on_the_results": {"notes": ["The remaining notes are on the crystal's structure and ground state.", "The crystal's relaxation began in space group P-6m2 with 16 atoms in the primitive cell, and didn't keep that symmetry.", "Learned potentials relaxed some other structures of this formula and put them higher, and DFT didn't calculate them, so one may still be lower.", "A non-collinear magnetic order, of which none was calculated, is likely to be lower."]}, "run_times": {"this_property": ["Our DFT code, r²SCAN single point with Bader charges (16 atoms, 275 k-points, spin-polarised): 2.1 min on 16 vCPUs (AMD EPYC)."]}}